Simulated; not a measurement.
{"formula": "Ag2Au3Sn2", "space_group": "C2/m", "property": "Bader charges", "method": {"name": "r²SCAN, with Bader's analysis of the density", "program": "our DFT code", "known_error": "In our tests on over 100 crystals, our DFT code's and VASP's mean charges of an element differed by 0.01 e in the median, and by about 0.3 e at most, in perchlorates, where our DFT code's match a calculation with all the electrons."}, "notes": ["A Bader charge is not an oxidation state: in a salt it's usually smaller, and in an alloy it also counts how the atoms share the space.", "Our own script averages the atoms' charges, and gives any maximum of the density on a bond between two like atoms of a non-metal or metalloid to those atoms.", "Electrons between the atoms, as in an electride, count as an atom's unless the density has a maximum there.", "The values leave out spin–orbit coupling."], "values": {"mean_charges_e": {"Ag": 0.1, "Au": -0.46, "Sn": 0.59}, "mean_basin_volumes_Å3": {"Ag": 17.9, "Au": 21.4, "Sn": 20.8}}, "structure": {"cell": {"a": 11.701, "b": 3.851, "c": 6.673, "beta": 109.57}, "sites": [["Ag", "4i", 0.4179, 0, 0.2753], ["Au", "2a", 0, 0, 0], ["Au", "4i", 0.1182, 0, 0.4343], ["Sn", "4i", 0.3033, 0, 0.8208]], "relaxed_in": "r²SCAN", "starting_structure": "a calculated one from the Alexandria database"}, "ground_state": {"method": "r²SCAN", "program": "our DFT code", "energy_above_hull_meV_per_atom": 88, "magnetic_order": "none"}, "run_times": {"this_property": ["Our DFT code, r²SCAN single point with Bader charges (7 atoms, 720 k-points): 13 s on 16 vCPUs (AMD EPYC)."]}}